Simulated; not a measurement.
{"formula": "Gd5Ge3C", "space_group": "P6_3/mcm", "property": "magnetic moments under pressure", "method": {"name": "r²SCAN, from cells of slightly less and more volume with the shape and atoms relaxed, at 0 K", "program": "dft", "known_error": "In our tests of r²SCAN on three strongly magnetic metals, the net moment's fall with pressure was within 12% of the measured one in two of them, but three times too small in YFe₂, and in 29 crystals whose d ln m/d ln V was 1 or more, another meta-GGA found no magnetic order in half, and typically differed by a factor of two in the rest."}, "notes": ["The remaining notes are on the crystal's structure and ground state.", "r²SCAN can choose the wrong magnetic order in a metal."], "caution": "Some of these results are doubtful; see the notes after them.", "values": {"log_moment_slope_with_log_volume": -0.04, "hydrostatic_bulk_modulus_GPa": 74.5}, "structure": {"cell": {"a": 8.622, "c": 6.506}, "sites": [["Gd", "4d", "1/3", "2/3", 0], ["Gd", "6g", 0.2209, 0, 0.25], ["Ge", "6g", 0.5892, 0, 0.25], ["C", "2b", 0, 0, 0]], "relaxed_in": "r²SCAN", "starting_structure": "a calculated one from the Open Quantum Materials Database"}, "ground_state": {"method": "r²SCAN", "program": "dft", "energy_above_hull_meV_per_atom": 39, "magnetic_order": "antiferromagnetic"}, "notes_on_the_results": {"notes": ["With 2% less and more volume (steps of 0.02 in ln V), and the shape and atoms relaxed, in the same magnetic order, the pressure changes by +1.54 and −1.44 GPa, which is a bulk modulus of 74.5 GPa. Each 1% of volume changes a by 0.25% and c by 0.50%.", "The integral of the spin density's size, which is 4.15 μB per atom, changes by +0.08% when squeezed and by −0.07% when stretched, so d ln m/d ln V is −0.04.", "Its elastic constants didn't settle whether the structure is mechanically stable, and these results are for it with its symmetry kept.", "The remaining notes are on the crystal's structure and ground state.", "In its magnetic order, a distortion strains the crystal by up to 0.3% and shifts atoms by up to 0.04 Å, which is averaged out in the structure that is given."]}, "run_times": {"this_property": ["r²SCAN relaxation in a fixed cell, 8 runs (36 atoms, 120 k-points, spin-polarised): from 2.1 min (3 steps) to 7.7 min (4 steps) on 16 vCPUs (Intel Xeon), summing to 38 min."]}}